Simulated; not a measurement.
{"formula": "Na2PdO2", "space_group": "Immm", "property": "point defect", "of": {"defect": "S on O's site"}, "method": {"name": "HSE06 supercell at one k-point, with the atoms held where r²SCAN left them after a search in PBEsol, and corrected for its size", "program": "VASP 6.6.1, with our DFT code for the band gap and the permittivities, and pydefect 0.10.1 for the correction"}, "notes": ["Charges from +2 to −2 were calculated, in a supercell of 60 atoms whose images lie 9.5 Å apart. There, at one mean-value k-point, away from Γ, VASP relaxed 15 defect structures with PBEsol, and then, with r²SCAN, the best at each charge that the defect held. A relaxation stops, often at its first step in the second functional, once it is predicted to gain under 4 meV more in the first or 8 meV in the second, and that gain is counted. One that runs out of steps may have up to 50 meV left. The size correction (after Kumagai and Oba) uses a static permittivity of 5.4 to 10.6 by axis.", "An electron that might trap itself beside it wasn't sought. Only the nearest neighbours are listed, so longer bonds may be left out.", "In such a compound of Pd, HSE06's gap may be too wide as well as too narrow, and the levels' depths err with it.", "The remaining notes are on the crystal's structure and ground state.", "In our tests on compounds of Rh, Ir, Pd, Pt or Au with oxygen or a halogen, the gap in r²SCAN was typically 30 to 50% narrower than HSE06's, which may itself be too wide."], "values": {"host_band_gap_eV": 3.11, "stable_charges": [0], "transition_levels": []}, "structure": {"cell": {"a": 3.071, "b": 4.549, "c": 9.63}, "sites": [["Na", "4i", 0, 0, 0.3201], ["Pd", "2a", 0, 0, 0], ["O", "4j", 0.5, 0, 0.14]], "relaxed_in": "r²SCAN", "starting_structure": "a calculated one, made by putting other elements into a structure from the Materials Project or the Crystallography Open Database and relaxing it with the learned potential PET-OMat"}, "ground_state": {"method": "r²SCAN", "program": "our DFT code", "energy_above_hull_meV_per_atom": 0, "magnetic_order": "none"}, "notes_on_the_results": {"notes": ["VASP then ran HSE06 on two of the defect's structures and on the perfect cell, with the atoms held. Those are the states that were stable in r²SCAN or might become so, and the hybrid hasn't tested any other charge. The valence-band top is the perfect cell's highest level, moved by r²SCAN's step from its k-point to the true top, and the gap of 3.1 eV is HSE06's by our DFT code.", "The defect is neutral at every Fermi level, with no level found in the gap. No positive state was found to be stable in the gap. No negative state was found to be stable in the gap (though the crossing (0/−1) lies only 0.04 eV inside the conduction band).", "Counting from the valence-band top, the study from r²SCAN's energies, in the same gap, has no level in the gap.", "At a charge of 0, it has 2 Pd at 2.22 Å and 4 Na at 2.55 to 2.58 Å, where O had 2 Pd at 2.04 Å and 4 Na at 2.31 Å."], "on_the_method": {"known_error": "This sort of defect wasn't checked systematically, but donors' levels deeper than 0.1 eV were 0.3 eV from measured ones on average, and anion vacancies' 0.5 eV."}}, "run_times": {"this_property": ["Our DFT code, r²SCAN single point (5 atoms, 135 k-points): 7 s on 4 vCPUs (Intel Xeon).", "Our DFT code, HSE06 single point with band energies (5 atoms, 135 k-points, bands at 7 k-points): 34 s on 16 vCPUs (Intel Xeon).", "Our DFT code, r²SCAN single point with band energies (5 atoms, 384 k-points, bands at 4 k-points): 8 s on 4 vCPUs (Intel Xeon).", "Our DFT code, r²SCAN DFPT Γ-point phonons, permittivity and Born charges with their ground state (5 atoms, 240 k-points, further k-points of its own for the field's response): 12 s on 16 vCPUs (Intel Xeon).", "pydefect, finite-size charge corrections, 16 runs: 2 to 3 s each on 4 vCPUs (AMD EPYC), summing to 41 s.", "Its runs, timed or not, include those on the perfect crystal, and the semilocal search for the defect's structures."]}}